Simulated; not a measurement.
{"material": "amorphous SiO₂/largely crystalline HfO₂ with an oxide layer of 75% Ac and 25% Sr", "family": "dipole layers between amorphous silica and largely crystalline hafnia", "design": {"dopant": "Ac", "codopant": "Sr", "share": 25}, "added_cations_1e14_per_cm2": {"Ac": 5.44, "Sr": 1.81}, "method": "Learned potentials made this structure. NEP89 quenched the two films, and PET-MAD relaxed them, and then, with every mass set to 25 u, melted the middle of the stack at 5000 K, held it at 3200 K for 4.5 ps, cooled it to 1400 K in 9 ps and then to 100 K, and relaxed it. r²SCAN at 500 eV (PAW, Γ point, dipole correction) then relaxed it for up to 12 steps, towards 0.12 eV/Å. Atoms tagged 0 stayed where the potentials put them, and those tagged 2 moved as one body. The undoped stacks' and crystalline oxides' values were calculated beforehand in the DFT code, with the same PAW files. A threshold shift is the vacuum step of a blank, which is the same stack with a layer of HfO₂, less this stack's.", "check_against_measurements": "This method missed its check: for six elements, differences between mean shifts were 0.32 V off, where 0.25 was allowed and predicting no change gives 0.44. That supports a large change's direction, and not its size. The other quantities are unchecked. No measured shift was compared for Ac. Measured with Sr alone, in other stacks: the most negative of five caps of unknown dose (Kirsch et al., Applied Physics Letters, 2008), whose shifts were 0.25 to 0.6 V in size (Sivasubramani et al., VLSI Symposium 2007).", "limits": "There is no silicon channel, gate metal or fixed charge, and the layer was put at the interface by hand. The potentials have no explicit long-range electrostatics. PET-MAD's energies favour large dipoles more than r²SCAN's do, so it probably exaggerates differences between layers. The slab's free faces can set its gap. The melt's height is fixed by an assumed volume for each oxide, which the added thickness mostly repeats.", "note": "This is one small glass. Its step scatters from glass to glass by 0.6 to 1.2 V, depending on the layer, so only the mean of many is a prediction. A state's shares are as the DFT code divides it among the atoms, and another division would give other shares.", "zero_of_the_shifts": "The blank only adds HfO₂ to HfO₂, which should shift nothing, yet its vacuum step lies 0.26 ± 0.05 V from that of the stack with no layer, for an unknown cause. So the zero of these shifts is unsure by about that much, and those from the blank were mostly more negative than the measured ones.", "threshold_shift_of_all_cells_V": {"mean": -0.721, "standard_error": 0.079, "cells": 128, "mean_from_the_stack_with_no_layer": -0.456}, "r2SCAN": {"vacuum_step_hafnia_less_silica_eV": -0.251, "slab_gap_eV": 3.886, "highest_filled_state_shares": {"O": 0.91, "Si": 0.0, "Hf": 0.03, "Ac": 0.05, "Sr": 0.01}, "lowest_empty_state_shares": {"O": 0.68, "Si": 0.25, "Hf": 0.01, "Ac": 0.02, "Sr": 0.05}, "threshold_shift_V": -1.341, "largest_force_left_eV_per_angstrom": 0.322, "dopants": {"Ac": {"effective_coordination_number": 6.43, "oxygen_bond_angstrom": 2.604, "share_of_its_oxygens_on_Si": 0.38, "share_of_its_oxygens_on_Hf": 0.69}, "Sr": {"effective_coordination_number": 4.18, "oxygen_bond_angstrom": 2.48, "share_of_its_oxygens_on_Si": 0.78, "share_of_its_oxygens_on_Hf": 0.11}}, "Si_O_Si_bridges": 42, "oxygens_on_one_Si": 12, "O_O_bonds": 0}, "structure_from_the_learned_potentials": {"cell_angstrom": [10.5, 10.5, 29.0], "elements": "O O O Si O Si O Si O O O Si Si O Si O Si O O Si O O O Si Si O O O Si Si O Si O Si O Si O Si O Si O O Si O Si O O O O Si O O O O O O O O O O Si O Si O Si O O O O O Si O O O O O Hf O Hf Hf Hf Hf O O O O Hf O O Hf O O Hf O O Hf O O Hf O O O Hf O O O O Hf O Hf Hf O O O Hf O Hf O Hf O Hf O O Hf O O O O O O O O O O Hf Hf O Hf O Hf O O Hf O Ac Sr Ac Ac O O Ac Ac O O O O O O Sr Ac O O O", "tags": "0001011001011100000101101101110001101010100110110100101011000011010100011111211122112121222222122211211121212212221112121112222121121121221221121111111111111111111", "positions_angstrom": [[5.747, 2.725, 7.358], [1.735, 3.892, 5.389], [0.318, 4.396, 7.535], [6.064, 3.284, 8.823], [6.294, 5.914, 7.218], [3.45, 4.995, 9.832], [1.973, 4.245, 9.61], [0.259, 4.372, 5.908], [9.318, 0.576, 5.127], [8.405, 4.906, 12.071], [5.131, 6.697, 5.122], [10.011, 7.341, 13.123], [0.642, 5.0, 8.99], [10.054, 0.037, 12.228], [8.843, 1.992, 5.787], [10.344, 5.91, 5.505], [7.461, 5.685, 8.32], [9.013, 8.357, 5.767], [1.593, 8.544, 7.491], [6.328, 9.22, 11.098], [6.5, 4.325, 5.167], [5.606, 8.935, 9.61], [0.843, 8.157, 13.464], [5.953, 2.95, 5.768], [2.074, 7.534, 8.731], [6.042, 7.939, 12.012], [3.918, 0.04, 8.354], [9.929, 4.786, 10.034], [9.205, 4.504, 13.515], [4.28, 8.999, 8.734], [9.634, 3.344, 5.298], [9.035, 6.769, 5.969], [1.346, 0.962, 8.16], [7.454, 0.556, 16.382], [3.622, 5.173, 11.416], [6.416, 5.857, 5.588], [0.76, 6.649, 9.025], [2.049, 9.017, 6.009], [6.171, 2.087, 9.868], [10.226, 0.905, 8.19], [7.66, 6.259, 9.88], [4.352, 7.884, 7.46], [3.193, 3.701, 6.117], [3.198, 6.34, 8.955], [8.956, 5.823, 10.817], [0.735, 9.336, 5.151], [2.882, 8.642, 9.671], [7.912, 9.589, 10.799], [9.304, 1.963, 7.356], [6.328, 1.718, 11.473], [8.743, 6.346, 7.542], [9.842, 10.011, 7.464], [10.104, 3.181, 13.589], [4.4, 3.028, 5.204], [9.727, 7.076, 11.499], [3.531, 5.275, 6.598], [4.828, 4.288, 9.275], [8.153, 1.904, 15.783], [7.236, 1.981, 5.452], [2.794, 10.474, 6.116], [9.833, 9.723, 5.864], [7.792, 6.409, 5.014], [8.929, 0.346, 11.107], [5.701, 2.876, 12.367], [3.943, 6.858, 6.224], [9.747, 0.827, 9.746], [7.516, 4.09, 8.637], [10.322, 5.743, 13.683], [2.828, 7.73, 5.411], [3.059, 2.506, 7.239], [2.815, 0.906, 7.469], [5.683, 0.176, 11.648], [8.731, 10.018, 16.327], [8.947, 0.34, 19.638], [3.423, 3.664, 14.73], [2.854, 5.325, 16.915], [0.496, 5.653, 23.556], [0.932, 5.384, 18.716], [0.338, 1.228, 19.798], [2.263, 9.74, 18.007], [2.247, 8.317, 22.451], [7.495, 5.654, 23.556], [3.953, 8.318, 18.201], [7.954, 4.713, 14.52], [7.496, 6.906, 21.972], [7.227, 8.578, 18.043], [9.245, 8.317, 22.454], [5.754, 0.416, 20.157], [7.494, 4.182, 22.168], [5.742, 3.066, 22.458], [0.494, 9.432, 22.168], [9.244, 4.506, 23.983], [7.497, 0.401, 23.562], [7.493, 1.655, 21.98], [9.218, 7.422, 16.939], [0.495, 0.4, 23.562], [5.75, 9.754, 23.983], [2.245, 4.504, 23.986], [4.529, 4.79, 15.94], [2.552, 3.038, 20.363], [7.498, 9.434, 22.165], [5.627, 8.041, 20.242], [9.77, 4.044, 18.707], [4.096, 5.351, 19.397], [5.74, 1.698, 23.934], [5.787, 3.004, 20.296], [2.244, 6.946, 23.924], [0.31, 6.947, 19.89], [5.745, 6.949, 23.926], [3.994, 5.653, 23.554], [7.569, 3.825, 16.355], [3.992, 4.18, 22.166], [9.243, 9.752, 23.986], [9.247, 1.696, 23.934], [2.603, 4.141, 18.654], [2.175, 10.36, 16.161], [9.313, 9.09, 18.178], [2.243, 1.694, 23.937], [5.66, 9.556, 18.708], [5.743, 4.508, 23.98], [3.854, 7.208, 19.862], [9.304, 2.768, 20.339], [5.226, 6.137, 14.676], [2.243, 3.063, 22.461], [0.495, 6.905, 21.971], [3.996, 6.906, 21.971], [2.248, 9.751, 23.981], [4.149, 0.297, 18.051], [9.248, 6.947, 23.928], [0.877, 8.047, 18.133], [2.109, 7.948, 20.373], [0.495, 1.653, 21.979], [9.164, 5.607, 19.811], [6.194, 10.366, 15.621], [9.243, 3.065, 22.46], [4.035, 1.629, 19.745], [3.992, 1.654, 21.979], [5.748, 8.317, 22.452], [7.789, 3.37, 18.417], [3.997, 0.401, 23.561], [4.0, 9.433, 22.168], [9.402, 8.278, 20.115], [7.441, 1.693, 19.777], [0.495, 4.18, 22.169], [5.802, 5.459, 12.518], [2.076, 3.539, 12.808], [6.768, 5.453, 19.658], [10.44, 0.833, 14.549], [8.701, 7.794, 13.905], [2.035, 1.156, 13.528], [7.169, 7.696, 15.679], [4.038, 1.332, 15.521], [6.438, 5.441, 17.1], [0.347, 10.499, 18.157], [7.956, 1.535, 11.676], [6.92, 0.785, 17.926], [2.28, 0.434, 19.775], [0.778, 2.73, 18.498], [1.875, 9.758, 11.976], [0.644, 6.362, 16.241], [9.567, 4.498, 16.761], [3.815, 2.786, 17.964], [5.732, 3.153, 15.922]]}, "structure_after_r2SCAN": {"cell_angstrom": [10.5, 10.5, 29.0], "elements": "O O O Si O Si O Si O O O Si Si O Si O Si O O Si O O O Si Si O O O Si Si O Si O Si O Si O Si O Si O O Si O Si O O O O Si O O O O O O O O O O Si O Si O Si O O O O O Si O O O O O Hf O Hf Hf Hf Hf O O O O Hf O O Hf O O Hf O O Hf O O Hf O O O Hf O O O O Hf O Hf Hf O O O Hf O Hf O Hf O Hf O O Hf O O O O O O O O O O Hf Hf O Hf O Hf O O Hf O Ac Sr Ac Ac O O Ac Ac O O O O O O Sr Ac O O O", "tags": "0001011001011100000101101101110001101010100110110100101011000011010100011111211122112121222222122211211121212212221112121112222121121121221221121111111111111111111", "positions_angstrom": [[5.747, 2.725, 7.358], [1.735, 3.892, 5.389], [0.318, 4.396, 7.535], [6.041, 3.309, 8.826], [6.294, 5.914, 7.218], [3.416, 5.033, 9.752], [1.92, 4.286, 9.589], [0.259, 4.372, 5.908], [9.318, 0.576, 5.127], [8.271, 5.011, 11.91], [5.131, 6.697, 5.122], [10.204, 7.54, 12.784], [0.592, 5.054, 8.98], [10.017, 0.156, 12.215], [8.843, 1.992, 5.787], [10.344, 5.91, 5.505], [7.461, 5.685, 8.32], [9.013, 8.357, 5.767], [1.593, 8.544, 7.491], [6.392, 9.204, 11.086], [6.5, 4.325, 5.167], [5.596, 8.871, 9.634], [1.161, 8.175, 12.786], [5.953, 2.95, 5.768], [2.055, 7.557, 8.735], [6.29, 7.998, 12.108], [3.918, 0.04, 8.354], [9.844, 4.907, 9.982], [9.124, 4.798, 13.337], [4.286, 8.988, 8.746], [9.634, 3.344, 5.298], [9.035, 6.769, 5.969], [1.346, 0.962, 8.16], [7.316, 1.025, 15.93], [3.557, 5.304, 11.303], [6.416, 5.857, 5.588], [0.73, 6.695, 9.003], [2.049, 9.017, 6.009], [6.083, 2.145, 9.903], [10.226, 0.905, 8.19], [7.534, 6.36, 9.791], [4.352, 7.884, 7.46], [3.193, 3.701, 6.117], [3.153, 6.348, 8.848], [8.826, 5.961, 10.721], [0.735, 9.336, 5.151], [2.886, 8.645, 9.651], [7.925, 9.677, 10.687], [9.304, 1.963, 7.356], [6.258, 1.668, 11.484], [8.743, 6.346, 7.542], [9.842, 10.011, 7.464], [9.935, 3.443, 13.484], [4.4, 3.028, 5.204], [9.542, 7.285, 11.286], [3.531, 5.275, 6.598], [4.791, 4.312, 9.216], [8.067, 2.386, 15.446], [7.236, 1.981, 5.452], [2.794, 10.474, 6.116], [9.833, 9.723, 5.864], [7.792, 6.409, 5.014], [8.907, 0.426, 11.09], [5.518, 2.661, 12.487], [3.943, 6.858, 6.224], [9.76, 0.884, 9.734], [7.516, 4.09, 8.637], [10.386, 5.899, 13.286], [2.828, 7.73, 5.411], [3.059, 2.506, 7.239], [2.815, 0.906, 7.469], [5.66, 0.127, 11.578], [8.574, 10.456, 15.875], [8.77, 0.884, 19.203], [3.558, 4.291, 14.172], [2.524, 5.716, 16.378], [0.3, 6.212, 23.091], [0.768, 5.975, 18.337], [0.162, 1.783, 19.32], [2.072, 10.349, 17.522], [2.051, 8.877, 21.986], [7.299, 6.213, 23.091], [3.702, 8.915, 17.74], [7.888, 5.269, 14.287], [7.3, 7.466, 21.507], [6.977, 9.154, 17.532], [9.049, 8.876, 21.989], [5.554, 0.975, 19.672], [7.297, 4.742, 21.703], [5.546, 3.626, 21.993], [0.298, 9.992, 21.703], [9.048, 5.065, 23.518], [7.3, 0.961, 23.097], [7.297, 2.215, 21.515], [8.977, 7.833, 16.833], [0.299, 0.96, 23.097], [5.554, 10.314, 23.518], [2.049, 5.063, 23.52], [4.395, 5.253, 15.742], [2.382, 3.605, 19.902], [7.302, 9.994, 21.7], [5.415, 8.618, 19.77], [9.627, 4.627, 18.342], [3.867, 5.978, 18.855], [5.544, 2.258, 23.469], [5.593, 3.556, 19.844], [2.047, 7.506, 23.458], [0.088, 7.546, 19.43], [5.549, 7.508, 23.461], [3.798, 6.213, 23.089], [7.451, 4.285, 16.054], [3.796, 4.74, 21.701], [9.047, 10.312, 23.521], [9.05, 2.256, 23.469], [2.385, 4.698, 18.187], [1.993, 10.859, 15.651], [9.081, 9.642, 17.774], [2.046, 2.253, 23.472], [5.433, 10.127, 18.204], [5.546, 5.067, 23.515], [3.634, 7.803, 19.397], [9.163, 3.287, 19.904], [5.092, 6.62, 14.521], [2.047, 3.623, 21.996], [0.299, 7.465, 21.506], [3.799, 7.466, 21.505], [2.051, 10.311, 23.516], [3.954, 0.917, 17.549], [9.051, 7.506, 23.463], [0.681, 8.687, 17.705], [1.896, 8.523, 19.928], [0.299, 2.213, 21.514], [9.01, 6.141, 19.49], [6.097, 10.835, 15.122], [9.047, 3.625, 21.994], [3.879, 2.23, 19.248], [3.796, 2.214, 21.514], [5.552, 8.877, 21.986], [7.655, 3.896, 18.068], [3.801, 0.96, 23.096], [3.804, 9.993, 21.702], [9.17, 8.858, 19.721], [7.26, 2.225, 19.327], [0.299, 4.74, 21.704], [5.594, 5.314, 12.624], [1.812, 4.032, 12.586], [6.609, 6.073, 19.242], [10.431, 1.226, 14.49], [9.237, 8.078, 13.948], [2.065, 1.676, 13.151], [7.087, 8.132, 15.178], [4.057, 1.831, 14.785], [6.272, 5.867, 16.792], [0.133, 11.121, 17.623], [7.893, 1.589, 11.635], [6.756, 1.306, 17.46], [2.09, 1.019, 19.291], [0.63, 3.304, 18.049], [1.881, 10.18, 11.753], [0.413, 6.969, 15.84], [9.432, 5.003, 16.405], [3.752, 3.464, 17.508], [5.67, 3.674, 15.394]]}, "run_times": ["melt and quench of 2 cells with the learned potential PET-MAD, 64 runs (163 atoms): 2,123 to 6,211 s each on 4 vCPUs (AMD EPYC, Intel Xeon).", "r²SCAN relaxation, 128 runs (163 atoms): 343 to 2,501 s each on 16 vCPUs (AMD EPYC, Intel Xeon).", "HSE06 single point, 4 runs (163 atoms): 776 to 2,224 s each on 16 vCPUs (AMD EPYC, Intel Xeon)."]}